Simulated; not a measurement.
{"formula": "C8H12Ag2N4O6S", "space_group": "C2/c", "property": "Bader charges", "method": {"name": "r²SCAN+rVV10, with Bader's analysis of the density", "program": "our DFT code", "known_error": "In our tests on over 100 crystals, our DFT code's and VASP's mean charges of an element differed by 0.01 e in the median, and by about 0.3 e at most, in perchlorates, where our DFT code's match a calculation with all the electrons."}, "notes": ["Sites are numbered by element in the order of the structure's list, and are given only where an element's atoms differ by 0.05 e or more.", "A Bader charge is not an oxidation state: in a salt it's usually smaller, and in an alloy it also counts how the atoms share the space.", "Our own script averages the atoms' charges, and gives any maximum of the density on a bond between two like atoms of a non-metal or metalloid to those atoms.", "The remaining notes are on the crystal's structure and ground state.", "r²SCAN+rVV10 puts Cu's and Ag's filled d levels too high, so such a compound's gap is typically 0.6 to 1.1 eV too narrow, and can close."], "values": {"mean_charges_e": {"Ag": 0.64, "C": 0.55, "O": -1.37, "N": -1.29, "H": 0.3, "S": 4.03}, "charges_of_unlike_sites_e": {"O1": -1.43, "O2": -1.42, "O3": -1.26, "H1": 0.14, "H2": 0.14, "H3": 0.62, "H4": 0.15, "H5": 0.62, "H6": 0.15}, "mean_basin_volumes_Å3": {"Ag": 20.5, "C": 9.2, "O": 16.6, "N": 12.4, "H": 4.1, "S": 3.5}}, "structure": {"cell": {"a": 11.177, "b": 8.682, "c": 13.687, "beta": 105.69}, "sites": [["Ag", "8f", 0.0829, 0.1418, 0.4987], ["C", "8f", 0.1026, 0.319, 0.9129], ["C", "8f", 0.113, 0.395, 0.0753], ["C", "8f", 0.201, 0.4155, 0.912], ["C", "8f", 0.2106, 0.4926, 0.0741], ["O", "8f", 0.0597, 0.0657, 0.1872], ["O", "8f", 0.0952, 0.2624, 0.3188], ["O", "8f", 0.1719, 0.7837, 0.2144], ["N", "8f", 0.0595, 0.3078, 0.9948], ["N", "8f", 0.2446, 0.0015, 0.507], ["H", "8f", 0.0589, 0.2493, 0.8475], ["H", "8f", 0.0768, 0.3866, 0.141], ["H", "8f", 0.1396, 0.1113, 0.7119], ["H", "8f", 0.2381, 0.4197, 0.8468], ["H", "8f", 0.2561, 0.2092, 0.7066], ["H", "8f", 0.2542, 0.4364, 0.6389], ["S", "4e", 0, 0.1635, 0.25]], "relaxed_in": "r²SCAN+rVV10", "starting_structure": "a measured one from the Crystallography Open Database"}, "ground_state": {"method": "r²SCAN+rVV10", "program": "our DFT code", "energy_above_hull_meV_per_atom": 245, "magnetic_order": "none"}, "notes_on_the_results": {"notes": ["The remaining notes are on the crystal's structure and ground state.", "Its volume ends 5% smaller than in the measured structure from which it began. The calculation leaves out thermal and zero-point expansion."]}, "run_times": {"this_property": ["Our DFT code, r²SCAN+rVV10 single point with Bader charges (66 atoms, 72 k-points): 47 s on 16 vCPUs (AMD EPYC)."]}}